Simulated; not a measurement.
{"title": "Next cycle's ligand exchange, on α-cristobalite SiO₂(101) with 4.9 single silanols per nm²: first YCp₃ binds at O–H and loses Cp as CpH; then H₂O replaces the grafted group's Cp with OH, releasing CpH (twice); and in this step SiH₃(NiPr₂) binds at the grafted group's O–H and loses NiPr₂ as HNiPr₂", "sort": "next cycle's ligand exchange", "process": "Steps of this sort occur in a precursor's half-cycle of atomic layer deposition. These molecules and this surface are one of many combinations that were calculated for comparison, and need not be a working process.", "equation": "Y–O–H* + SiH₃(NiPr₂) → Y–O–SiH₃* + HNiPr₂", "notation": "A star marks what is bound to the surface. The atoms before a grafted atom count the surface's hydrogens that its ligands have taken, and it may be bonded to more. Cp is cyclopentadienyl and NiPr₂ is diisopropylamido.", "surface": "α-cristobalite SiO₂(101) with 4.9 single silanols per nm², carrying the product of O–H* + YCp₃ → O–Y(C₅H₅)₂* + CpH, and then of O–Y(C₅H₅)₂* + H₂O → O–Y(C₅H₅)(OH)* + CpH, and then of O–Y(C₅H₅)(OH)* + H₂O → O–Y(OH)₂* + CpH. As first prepared, its Y atom was bonded to three O and one OH of the face's own", "molecules": ["YCp₃, tris(cyclopentadienyl)yttrium", "H₂O, water", "SiH₃(NiPr₂), (diisopropylamino)silane (DIPAS)", "HNiPr₂, diisopropylamine"], "series": [{"series": "on α-cristobalite SiO₂(101) with 4.9 single silanols per nm², at a grafted M–OH: SiH₃(NiPr₂) binds at O–H and loses NiPr₂ as HNiPr₂", "what_changes": "the hydroxide or amide that is grafted beneath", "here": "Y(OH)₂"}], "method": {"slab": "The slab was cut from the bulk crystal, with two sheets of tetrahedra. Its lowest layers are held at the bulk's places, and their cut bonds are capped with H. Its top was annealed with the learned potential PET-MAD-S 1.6, and r²SCAN+rVV10 then chose among several forms. The cell has r²SCAN+rVV10's own lattice constants. For this record DFT relaxed all but the 40 held atoms of the slab's 116 (YSi₃₂H₁₇O₆₆), in a periodic cell of 12.86 by 12.86 Å at 99° (1.63 nm²) that is 27.5 Å high. Any DFT that went into making the slab beforehand, as for its lattice constants, was done in our DFT code, another plane-wave PAW code.", "dft": "Plane-wave PAW DFT in VASP 6.6.1, with a cutoff of 500 eV, the Γ point alone, Gaussian smearing of 0.01 eV and a dipole correction. Each gas is one molecule in a box, at the same cutoff. The PAW datasets are VASP's C_GW_new, H_GW, N_GW_new, O_GW_new, Si and Y_sv, whose projectors are applied in real space on slabs. Structures were converged on r²SCAN+rVV10's own forces, to 0.03 eV/Å unless a doubt says otherwise, by our optimiser, in which a learned potential only chooses the next point. Each energy is then a single point from a fresh start, with its total moment held at a whole number. Where a closed shell on a slab had orbitals that polarise easily, or a narrow gap, a start with opposed moments was tried too, and a triplet if that won, if the gap was narrow or, in r²SCAN+rVV10, if one atom had filled and empty levels close together. A molecule with a small gap was tried at other total moments. Other methods began from r²SCAN+rVV10's moments, and on a slab kept an open shell's total. The lowest state is given, and that search can miss a lower one. The values in HSE06-D3(BJ), rev-vdW-DF2 and RPBE are such single points on r²SCAN+rVV10's structures, and not those methods' own minima or saddles. RPBE has no dispersion term, so can put a state that dispersion binds, as it does a large adsorbed molecule, far too high. Short launches in RPBE start each run, seed its spins, and print the charges of r²SCAN+rVV10's orbitals, which they then hold still. Their energies and forces, of which VASP can warn, aren't used.", "search": "Paths were searched with the potential PET-MAD (PET-MAD-S 1.6, learned from r²SCAN without spin), with D3(BJ) added. From 2 choices of reacting atoms it relaxed 224 poses with the bonds half made, tried to climb from 35 of them to saddles, and drove the bonds from 20 other starts, and found 15 paths, repeats included. The choices were of these sorts: at an OH bonded to one Y, with that group's own hydrogen; at an OH bonded to one Y, whose proton is passed on by an OH bonded to one Si and one Y. A second learned potential made 178 further searches for saddles and relaxed 200 poses of the adsorbed gas. The path that is given began as the second potential's proposal. 8 of the lowest paths were then tried in DFT. The record gives one that runs downhill from the gas if there is one, and otherwise the lowest, preferring those without side reactions. Each saddle has a negative curvature in DFT, and was followed down on both sides. A lower path, or another reaction altogether, may exist. Any barrier between the gas and the path's start wasn't searched for in DFT.", "zero_point_terms": "They are harmonic, from the vibrations of 12 atoms at and around the reacting bonds, with all the others held. Each is for r²SCAN+rVV10's own states, and needn't suit a method whose value is between others. None is given for a value whose free molecule isn't wholly among those atoms. DFT's are from central differences of 0.03 Å, which soften the turning of an X–H, so that a free H₂'s or HF's reads up to about 200i cm⁻¹. "}, "known_errors": ["This sort of step missed our check against measurements. Against 4 measured apparent activation energies, of silanes with silica's OH and of water with Al–CH₃, with zero-point terms added, r²SCAN+rVV10 was off by 0.27 eV on average (31% of their mean size), and too low in 2. On the same structures the error was 0.26 eV (30%) in HSE06-D3(BJ), 0.28 eV (33%) in rev-vdW-DF2, 0.48 eV (56%) in RPBE. Of 5 differences over 0.3 eV between those cases, r²SCAN+rVV10 had the right sign in 3, and was off by 0.45 eV (55%) on average. One reference was measured in supercritical CO₂, and one is our slope through two measured rates. No barrier of a metal precursor, or on a nitride, was checked. As a rough test of energies, one molecule's ligand exchanges in r²SCAN+rVV10 released this share of a whole cycle's measured heat, which includes the film's condensation: 72% for Al₂O₃. These checks, and any counts of repeated searches, are from calculations in our DFT code, another code. On our DFT code's structures for 81 cases, VASP's barriers and energies differed from that code's by a mean 0.016 eV in r²SCAN+rVV10 (1.4% of their mean size), by 0.009 eV or less in HSE06-D3(BJ) and RPBE (under 1%), and by 0.031 eV in rev-vdW-DF2 (3%). In the 38 quickest of 64 cases that were repeated whole, r²SCAN+rVV10's values differed by a median 0.013 eV (1%). But three of those searches ended with another path or site, and had values up to fourfold, or 1.5 eV, apart.", "In 97 random steps of this kind, searched with one potential, a second search with twice the tries found a path more than 0.1 eV lower, or one with no barrier, in 16, where barriers averaged 0.9 eV. Three slower ones hadn't ended, and neither search can find a mechanism that wasn't among its routes.", "In our DFT code, a finer k-mesh moved barriers and reaction energies by under 0.01 eV on average (under 1%), and by 0.17 eV at most.", "Energies are electronic ones, extrapolated to no smearing, with no zero-point, thermal or entropy terms and no spin–orbit coupling. They hold for this slab and coverage, and the slab's size wasn't varied for this case."], "doubts": ["Some of these results are doubtful; see the notes after them."], "reacting_bonds": {"site_and_mechanism": "at an OH bonded to one Y, with that group's own hydrogen", "bonds_to_form": ["H116–N124", "Si117–O114"], "bonds_to_break": ["O114–H116"], "bonds_free_to_break_or_stay": ["Si117–N124"]}, "outcome": "One saddle was found on the path.", "values": [{"quantity": "barrier", "definition": "The energy of the saddle less that of the path's start.", "eV": {"r²SCAN+rVV10": 0.55, "HSE06-D3(BJ)": 0.53, "rev-vdW-DF2": 0.49, "RPBE": 0.3}, "agreement": "The slab's 3 methods with dispersion span 0.06 eV, or 11% of r²SCAN+rVV10's value.", "zero_point_term_to_add_eV": {"r²SCAN+rVV10": -0.11}}, {"quantity": "saddle's energy from the gas", "definition": "The energy of the saddle less that of the reactants apart. It's negative where the saddle lies below the gas's level.", "eV": {"r²SCAN+rVV10": -0.37, "HSE06-D3(BJ)": -0.29, "rev-vdW-DF2": -0.22, "RPBE": 1.11}, "agreement": "The slab's 3 methods with dispersion agree on the sign, and span 0.15 eV, or 41% of r²SCAN+rVV10's value. RPBE, without dispersion, has the opposite sign to r²SCAN+rVV10."}, {"quantity": "reverse barrier", "definition": "The energy of the saddle less that of the path's end.", "eV": {"r²SCAN+rVV10": 1.06, "HSE06-D3(BJ)": 1.05, "rev-vdW-DF2": 1.03, "RPBE": 1.1}, "agreement": "The slab's 3 methods with dispersion span 0.03 eV, or 3% of r²SCAN+rVV10's value.", "zero_point_term_to_add_eV": {"r²SCAN+rVV10": -0.16}}, {"quantity": "largest rise", "definition": "Each method's own largest rise from one state to a later one, between the reactants and the products, among the states that it calculated. In r²SCAN+rVV10 it's from the path's start to the saddle.", "eV": {"r²SCAN+rVV10": 0.55, "HSE06-D3(BJ)": 0.53, "rev-vdW-DF2": 0.49, "RPBE": 1.11}, "agreement": "The slab's 3 methods with dispersion span 0.06 eV, or 11% of r²SCAN+rVV10's value.", "zero_point_term_to_add_eV": {"r²SCAN+rVV10": -0.11}}, {"quantity": "adsorption energy", "definition": "The energy of the path's start less that of the reactants apart. It's negative where the gas binds. In that state O114–Si117 formed already, though none of the step's bonds has parted. Only places near the reacting sites were searched.", "eV": {"r²SCAN+rVV10": -0.92, "HSE06-D3(BJ)": -0.82, "rev-vdW-DF2": -0.71, "RPBE": 0.81}, "agreement": "The slab's 3 methods with dispersion agree on the sign, and span 0.21 eV, or 23% of r²SCAN+rVV10's value. RPBE, without dispersion, has the opposite sign to r²SCAN+rVV10."}, {"quantity": "reaction energy", "definition": "The energy of the products apart less that of the reactants apart. It's negative where the step releases energy. The surface after was relaxed from this path's end, and may not be in its lowest form.", "eV": {"r²SCAN+rVV10": -0.95, "HSE06-D3(BJ)": -0.91, "rev-vdW-DF2": -0.85, "RPBE": -1.0}, "agreement": "The slab's 3 methods with dispersion agree on the sign, and span 0.10 eV, or 11% of r²SCAN+rVV10's value. RPBE, without dispersion, has the same sign as r²SCAN+rVV10."}, {"quantity": "reaction energy to the lowest product found", "definition": "The same equation's energy, to the lowest product of a separate search over sites and conformers, which a learned potential proposed and DFT relaxed. No path to that product was calculated. This case's series take this value. Its route or site, before it relaxed: at an OH on Y, with that group's own hydrogen, with the protons on and beside the graft free to move. In it O104 is bonded to H115, Si81 and Y110; O111 is bonded to H113, H112 and Y110; H112 is bonded to O111; H113 is bonded to O111; O114 is bonded to Si117 and Y110; H115 is bonded to O104; Si117 is bonded to H120, H118, H119 and O114.", "eV": {"r²SCAN+rVV10": -1.17, "HSE06-D3(BJ)": -1.12, "rev-vdW-DF2": -1.08, "RPBE": -1.12}, "agreement": "The slab's 3 methods with dispersion agree on the sign, and span 0.09 eV, or 8% of r²SCAN+rVV10's value. RPBE, without dispersion, has the same sign as r²SCAN+rVV10."}, {"quantity": "reaction energy before anything leaves", "definition": "The energy of the path's end less that of the reactants apart.", "eV": {"r²SCAN+rVV10": -1.43, "HSE06-D3(BJ)": -1.34, "rev-vdW-DF2": -1.25, "RPBE": 0.0}, "agreement": "The slab's 3 methods with dispersion agree on the sign, and span 0.18 eV, or 13% of r²SCAN+rVV10's value."}, {"quantity": "desorption energy of what leaves", "definition": "The energy of the products apart less that of the path's end. It includes the surface's relaxation afterwards, and no barrier to it was searched for.", "eV": {"r²SCAN+rVV10": 0.47, "HSE06-D3(BJ)": 0.43, "rev-vdW-DF2": 0.4, "RPBE": -1.0}, "agreement": "The slab's 3 methods with dispersion agree on the sign, and span 0.07 eV, or 15% of r²SCAN+rVV10's value. RPBE, without dispersion, has the opposite sign to r²SCAN+rVV10."}], "rate_constants": {"about": "log₁₀ of rates in s⁻¹ over one saddle at one site, by harmonic transition-state theory. Each takes its method's energies, and r²SCAN+rVV10's quantum vibrations of the atoms that the zero-point terms cover, with those under 50 cm⁻¹ raised to that. The spread is that of the methods with dispersion. It isn't the whole error, since tunnelling, other paths, anharmonic motion and the other atoms' entropy are left out. None is given where a barrier is too low for the theory, or from a molecule that the method binds by under 3kT. They haven't been checked against measurements, and aren't rates of growth or etching.", "tables": [{"of": "From the path's start over the saddle. The molecule can desorb instead, so this doesn't rank gases by how readily they react.", "rates": [{"celsius": 100, "log10_per_second": {"r²SCAN+rVV10": 6.8, "HSE06-D3(BJ)": 7.0, "rev-vdW-DF2": 7.5, "RPBE": null}, "spread_in_decades": 0.7}, {"celsius": 200, "log10_per_second": {"r²SCAN+rVV10": 8.2, "HSE06-D3(BJ)": 8.3, "rev-vdW-DF2": 8.7, "RPBE": null}, "spread_in_decades": 0.5}, {"celsius": 300, "log10_per_second": {"r²SCAN+rVV10": 9.0, "HSE06-D3(BJ)": 9.1, "rev-vdW-DF2": 9.5, "RPBE": null}, "spread_in_decades": 0.5}, {"celsius": 400, "log10_per_second": {"r²SCAN+rVV10": 9.6, "HSE06-D3(BJ)": 9.7, "rev-vdW-DF2": 10.0, "RPBE": null}, "spread_in_decades": 0.4}]}, {"of": "Backwards from the path's end over the saddle. The molecule can desorb instead, so this doesn't rank gases by how readily they react.", "rates": [{"celsius": 100, "log10_per_second": {"r²SCAN+rVV10": 0.6, "HSE06-D3(BJ)": 0.7, "rev-vdW-DF2": 1.0, "RPBE": null}, "spread_in_decades": 0.4}, {"celsius": 200, "log10_per_second": {"r²SCAN+rVV10": 3.2, "HSE06-D3(BJ)": 3.3, "rev-vdW-DF2": 3.5, "RPBE": null}, "spread_in_decades": 0.3}, {"celsius": 300, "log10_per_second": {"r²SCAN+rVV10": 5.0, "HSE06-D3(BJ)": 5.0, "rev-vdW-DF2": 5.2, "RPBE": null}, "spread_in_decades": 0.2}, {"celsius": 400, "log10_per_second": {"r²SCAN+rVV10": 6.2, "HSE06-D3(BJ)": 6.2, "rev-vdW-DF2": 6.4, "RPBE": null}, "spread_in_decades": 0.2}]}]}, "notes": ["The search met a form of the surface 0.03 eV below the one that it began from, and energies count from the lower. A state that doesn't share that form may be too high by about as much.", "In the search for the lowest product the protons around the graft could move. So its bridging O usually keeps an H, with a neighbouring group having lost one instead, and the graft can gain a further bond to the surface. The equation shows neither.", "HSE06-D3(BJ)'s exact exchange is on VASP's coarser grid (PRECFOCK = Fast). "], "states": {"about": "All of these are r²SCAN+rVV10's, unless a key names another method. An atom's number is its place in the cell, and a bonded neighbour is any atom within about 1.3 times the sum of the covalent radii, which at a saddle can be a mere contact. Energies count from the surface before the step, with any arriving gas far away. An imaginary wavenumber is from DFT's curvature along a direction that the optimiser's model gave, so its size is roughly a lower limit. Stiff vibrations are the harmonic ones above 1300 cm⁻¹, of the atoms around the reacting bonds alone. A slab's gap and edges are those of the whole thin slab at its k-points, surface states and underside included, so they aren't the material's own. Where a molecule has no bound empty level, its LUMO is a state of its box. The dipole is the whole cell's, and is positive where its positive end is on top. Bader's charges are from VASP's smooth valence density, in basins that critic2 found, and in tests lay up to 0.23 e from those of our DFT code (about 6% of Si's, and 10% of H's). ", "in_order": [{"state": "the surface before the step", "is": "a minimum", "lengths_Å": {"O114–H116": 0.95}, "stiff_vibrations_per_cm": [3935], "bonded_neighbours_Å": {"O114": "H116 0.95, Y110 2.03", "H116": "O114 0.95"}, "bader_charges_e": {"O114": -1.4, "H116": 0.65}, "gap_eV": {"r²SCAN+rVV10": 5.56, "HSE06-D3(BJ)": 6.53}, "band_edges_from_the_vacuum_eV": {"r²SCAN+rVV10": {"highest_filled": -6.81, "lowest_empty": -1.25}, "HSE06-D3(BJ)": {"highest_filled": -7.69, "lowest_empty": -1.17}}, "dipole_e_Å": 0.35}, {"state": "the arriving gas", "is": "a molecule of SiC₆H₁₇N", "lengths_Å": {"Si117–N124": 1.72}, "stiff_vibrations_per_cm": [1367, 1401, 2144, 2209, 2221, 2992, 3025], "bonded_neighbours_Å": {"Si117": "H119 1.48, H120 1.48, H118 1.49, N124 1.72", "N124": "C122 1.47, C125 1.47, Si117 1.72"}, "bader_charges_e": {"Si117": 2.74, "N124": -1.56}, "homo_lumo_gap_eV": {"r²SCAN+rVV10": 4.94, "HSE06-D3(BJ)": 5.33}}, {"state": "the path's start", "is": "a minimum", "energy_eV": -0.92, "lengths_Å": {"H116–N124": 2.62, "Si117–O114": 1.71, "O114–H116": 0.97, "Si117–N124": 1.88}, "bonded_neighbours_Å": {"O114": "H116 0.97, Si117 1.71, Y110 2.35", "H116": "O114 0.97", "Si117": "H119 1.47, H118 1.49, H120 1.78, O114 1.71, N124 1.88", "N124": "C125 1.50, C122 1.50, Si117 1.88"}, "bader_charges_e": {"O114": -1.5, "H116": 0.68, "Si117": 2.83, "N124": -1.39, "sum over the atoms from the gas": 0.17}, "gap_eV": {"r²SCAN+rVV10": 4.23, "HSE06-D3(BJ)": 4.83}, "dipole_e_Å": 0.43, "other_bonds_since_the_reactants": "Y110–H120 formed"}, {"state": "the saddle", "is": "a saddle", "energy_eV": -0.37, "lengths_Å": {"H116–N124": 1.4, "Si117–O114": 1.69, "O114–H116": 1.17, "Si117–N124": 2.03}, "angles_deg": {"O114–H116–N124": 134, "Si117–N124–H116": 66, "H116–O114–Si117": 83, "N124–Si117–O114": 78}, "imaginary_wavenumber_per_cm": 1168, "bonded_neighbours_Å": {"O114": "H116 1.17, Si117 1.69, Y110 2.26", "H116": "O114 1.17", "Si117": "H119 1.48, H118 1.49, H120 1.65, O114 1.69, N124 2.03", "N124": "C125 1.49, C122 1.49, Si117 2.03"}, "bader_charges_e": {"O114": -1.49, "H116": 0.58, "Si117": 2.79, "N124": -1.35}, "gap_eV": {"r²SCAN+rVV10": 4.38, "HSE06-D3(BJ)": 5.02}, "dipole_e_Å": 0.4, "other_bonds_since_the_reactants": "Y110–H120 formed"}, {"state": "the path's end", "is": "a minimum", "energy_eV": -1.43, "lengths_Å": {"H116–N124": 1.02, "Si117–O114": 1.62, "O114–H116": 2.36, "Si117–N124": 2.16}, "bonded_neighbours_Å": {"O114": "Si117 1.62, Y110 2.15", "H116": "N124 1.02", "Si117": "H119 1.48, H118 1.49, H120 1.67, O114 1.62, N124 2.16, Y110 2.98", "N124": "H116 1.02, C125 1.49, C122 1.50, Si117 2.16"}, "bader_charges_e": {"O114": -1.51, "H116": 0.47, "Si117": 2.79, "N124": -1.24}, "gap_eV": {"r²SCAN+rVV10": 4.85, "HSE06-D3(BJ)": 5.54}, "dipole_e_Å": 0.47, "other_bonds_since_the_reactants": "Y110–H120 formed"}, {"state": "the surface after the step", "is": "a minimum", "lengths_Å": {"Si117–O114": 1.61}, "stiff_vibrations_per_cm": [2058, 2194, 2202], "bonded_neighbours_Å": {"O114": "Si117 1.61, Y110 2.10", "Si117": "H118 1.49, H119 1.49, H120 1.51, O114 1.61"}, "bader_charges_e": {"O114": -1.55, "Si117": 2.78}, "gap_eV": {"r²SCAN+rVV10": 5.58, "HSE06-D3(BJ)": 6.38}, "band_edges_from_the_vacuum_eV": {"r²SCAN+rVV10": {"highest_filled": -7.17, "lowest_empty": -1.59}, "HSE06-D3(BJ)": {"highest_filled": -7.89, "lowest_empty": -1.51}}, "dipole_e_Å": 0.02}, {"state": "the leaving gas", "is": "a molecule of C₆H₁₅N", "lengths_Å": {"H116–N124": 1.02}, "stiff_vibrations_per_cm": [1301, 1332, 1340, 1487, 2905, 3006, 3445], "bonded_neighbours_Å": {"H116": "N124 1.02", "N124": "H116 1.02, C125 1.46, C122 1.46"}, "bader_charges_e": {"H116": 0.39, "N124": -1.15}, "homo_lumo_gap_eV": {"r²SCAN+rVV10": 5.0, "HSE06-D3(BJ)": 5.43}}]}, "structures": {"about": "Positions in Å of the reacting groups and the atoms that hold them, with the vacuum along +z. The slab is periodic in its plane, so two bonded atoms may be printed a cell apart. The minima and saddles are r²SCAN+rVV10's.", "the path's start": "Y110 2.55 13.06 14.74; O114 4.24 14.69 14.77; H116 4.52 15.37 14.14; Si117 4.75 14.84 16.40; H118 3.86 15.46 17.41; H119 5.74 13.86 16.85; H120 3.61 13.48 16.54; C121 4.00 17.90 15.77; C122 5.17 17.56 16.68; C123 6.09 18.78 16.81; N124 5.86 16.34 16.16; C125 7.24 16.16 16.71; C126 7.29 15.89 18.21; C127 8.02 15.12 15.92; H128 4.36 18.18 14.78; H129 3.31 17.06 15.65; H130 3.42 18.74 16.17; H131 4.77 17.36 17.69; H132 6.64 18.95 15.89; H133 6.80 18.70 17.63; H134 5.47 19.67 17.00; H135 7.76 17.12 16.54; H136 6.89 14.90 18.45; H137 6.72 16.63 18.78; H138 8.33 15.92 18.57; H139 8.00 15.34 14.85; H140 9.07 15.13 16.23; H141 7.65 14.11 16.07", "the saddle": "Y110 2.55 13.02 14.78; O114 4.24 14.47 15.14; H116 4.90 15.43 15.25; Si117 4.38 14.44 16.82; H118 3.51 15.16 17.78; H119 5.45 13.65 17.47; H120 3.35 13.15 16.83; C121 3.44 17.50 16.02; C122 4.72 17.31 16.83; C123 5.52 18.61 16.79; N124 5.44 16.10 16.35; C125 6.89 16.06 16.67; C126 7.17 15.95 18.16; C127 7.57 14.94 15.89; H128 3.68 17.74 14.98; H129 2.81 16.61 16.01; H130 2.85 18.32 16.43; H131 4.43 17.15 17.89; H132 5.82 18.85 15.76; H133 6.41 18.60 17.42; H134 4.88 19.43 17.14; H135 7.34 17.00 16.32; H136 6.86 14.98 18.56; H137 6.66 16.73 18.73; H138 8.25 16.06 18.35; H139 7.41 15.06 14.81; H140 8.65 14.96 16.07; H141 7.20 13.96 16.18", "the path's end": "Y110 2.48 13.06 14.82; O114 4.14 14.41 15.06; H116 5.74 16.12 15.38; Si117 4.46 14.34 16.65; H118 3.76 15.15 17.69; H119 5.56 13.52 17.19; H120 3.35 13.11 16.85; C121 3.87 17.58 15.98; C122 5.05 17.29 16.90; C123 5.94 18.53 17.00; N124 5.74 16.06 16.39; C125 7.17 15.91 16.80; C126 7.29 15.62 18.29; C127 7.84 14.85 15.94; H128 4.23 17.88 14.99; H129 3.23 16.71 15.84; H130 3.27 18.40 16.38; H131 4.68 17.05 17.90; H132 6.40 18.75 16.03; H133 6.74 18.43 17.74; H134 5.33 19.38 17.28; H135 7.68 16.86 16.59; H136 6.86 14.65 18.54; H137 6.79 16.38 18.89; H138 8.34 15.61 18.57; H139 7.74 15.09 14.88; H140 8.90 14.80 16.17; H141 7.40 13.86 16.10"}, "notes_on_the_results": {"doubts": ["On the prepared surface one OH had gained or lost an atom, which the equations don't show.", "One of the potential's lowest adsorbed complexes reacted as DFT relaxed it, by this step or another, so there may be a way with no barrier, or a deeper well before the saddle."]}, "run_times": ["search for the lowest product with the learned potential PET-MAD and D3(BJ), 4 runs (127 to 143 atoms): 456 to 957 s each on 16 vCPUs (AMD EPYC, Intel Xeon).", "first guesses at the step's saddles with the learned potential PET-MAD and D3(BJ), 4 runs (127 to 143 atoms): 355 to 660 s each on 16 vCPUs (AMD EPYC, Intel Xeon).", "relaxations with a learned potential, and not DFT, 5 runs (116 to 141 atoms): 34 to 56 s each on one shared H100.", "checks of the proposed structures with the learned potential PET-MAD and D3(BJ), 5 runs (127 to 143 atoms): 74 to 830 s each on 8 vCPUs (AMD EPYC, Intel Xeon).", "r²SCAN+rVV10 relaxation in VASP, with the learned potential PET-MAD choosing the steps (112 atoms): 765 s on 16 vCPUs (AMD EPYC).", "r²SCAN+rVV10 single point in VASP, after a rough start in RPBE, 28 runs (112 to 141 atoms): 283 to 1,060 s each on 32 vCPUs (AMD EPYC, Intel Xeon).", "r²SCAN+rVV10 relaxation of a molecule in VASP, with the learned potential PET-MAD choosing the steps, 7 runs (3 to 31 atoms): 92 to 1,856 s each on 8 vCPUs (AMD EPYC, Intel Xeon).", "r²SCAN+rVV10 single point of a molecule in VASP, after a rough start in RPBE, 5 runs (3 to 31 atoms): 86 to 793 s each on 8 vCPUs (AMD EPYC, Intel Xeon).", "r²SCAN+rVV10 relaxation in VASP, with the learned potential PET-MAD choosing the steps, 24 runs (116 to 141 atoms): 263 to 2,362 s each on 32 vCPUs (AMD EPYC, Intel Xeon).", "search for the step's paths with the learned potential PET-MAD and D3(BJ) (141 atoms): 11,142 s on 16 vCPUs (AMD EPYC).", "searches for saddles and their ends with a learned potential, and not DFT, 3 runs (141 atoms): 62 to 608 s each on one shared H100.", "turning groups about their bonds, with no energies: 4 s on 4 vCPUs (AMD EPYC).", "r²SCAN+rVV10 search for saddles and their ends in VASP, with the learned potential PET-MAD choosing the steps, 2 runs (141 atoms): 3,700 to 14,290 s each on 32 vCPUs (AMD EPYC).", "relaxations with the learned potential PET-MAD and D3(BJ), 2 runs (119 atoms): 84 to 234 s each on 16 vCPUs (AMD EPYC, Intel Xeon).", "rev-vdW-DF2 single point in VASP, after a rough start in RPBE, 6 runs (116 to 141 atoms): 214 to 721 s each on 16 vCPUs (AMD EPYC, Intel Xeon).", "RPBE single point in VASP, after a rough start in RPBE, 6 runs (116 to 141 atoms): 222 to 634 s each on 16 vCPUs (AMD EPYC, Intel Xeon).", "HSE06-D3(BJ) single point in VASP, after a rough start in RPBE, 6 runs (116 to 141 atoms): 301 to 894 s each on 32 vCPUs (AMD EPYC, Intel Xeon).", "rev-vdW-DF2 single point of a molecule in VASP, after a rough start in RPBE, 2 runs (22 to 25 atoms): 89 to 179 s each on 8 vCPUs (AMD EPYC).", "RPBE single point of a molecule in VASP, after a rough start in RPBE, 2 runs (22 to 25 atoms): 45 to 101 s each on 8 vCPUs (AMD EPYC).", "HSE06-D3(BJ) single point of a molecule in VASP, after a rough start in RPBE, 2 runs (22 to 25 atoms): 73 to 85 s each on 8 vCPUs (AMD EPYC).", "r²SCAN+rVV10 force constants by finite differences in VASP, 5 runs (116 to 141 atoms): 1,420 to 8,870 s each on 32 vCPUs (AMD EPYC, Intel Xeon).", "r²SCAN+rVV10 force constants by finite differences in VASP, 2 runs (22 to 25 atoms): 2,259 to 5,791 s each on 8 vCPUs (AMD EPYC)."]}